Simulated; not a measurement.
{"formula": "La3Ir", "space_group": "Pnma", "property": "Bader charges", "method": {"name": "r²SCAN, with Bader's analysis of the density", "program": "our DFT code", "known_error": "In our tests on over 100 crystals, our DFT code's and VASP's mean charges of an element differed by 0.01 e in the median, and by about 0.3 e at most, in perchlorates, where our DFT code's match a calculation with all the electrons."}, "notes": ["A Bader charge is not an oxidation state: in a salt it's usually smaller, and in an alloy it also counts how the atoms share the space.", "Our own script averages the atoms' charges, and gives any maximum of the density on a bond between two like atoms of a non-metal or metalloid to those atoms.", "Electrons between the atoms, as in an electride, count as an atom's unless the density has a maximum there.", "The values leave out spin–orbit coupling."], "caution": "The crystal's structure or ground state is in some doubt; see the notes after the results.", "structure": {"cell": {"a": 7.391, "b": 10.252, "c": 6.72}, "sites": [["La", "4c", 0.0483, 0.25, 0.1472], ["La", "8d", 0.1598, 0.0688, 0.6756], ["Ir", "4c", 0.3751, 0.25, 0.9345]], "relaxed_in": "r²SCAN", "starting_structure": "a calculated one from the Materials Project"}, "values": {"mean_charges_e": {"La": 0.74, "Ir": -2.23}, "mean_basin_volumes_Å3": {"La": 31.1, "Ir": 33.9}}, "ground_state": {"method": "r²SCAN", "program": "our DFT code", "energy_above_hull_meV_per_atom": 0, "magnetic_order": "ferromagnetic"}, "notes_on_the_results": {"notes": ["The remaining notes are on the crystal's structure and ground state.", "DFT often gives a metal weak moments that the real one lacks, so this one's may not be real."]}, "run_times": {"this_property": ["Our DFT code, r²SCAN single point with Bader charges (16 atoms, 180 k-points, spin-polarised): 79 s on 16 vCPUs (AMD EPYC)."]}}